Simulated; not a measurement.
{"formula": "Ta5Ru6Cu", "space_group": "Immm", "property": "Mössbauer parameters", "of": {"nucleus": "99Ru"}, "method": {"name": "r²SCAN", "program": "dft", "known_error": "In our tests its isomer shifts missed 11 measured ones by 0.06 mm/s on average, of a range of 1.9."}, "notes": ["The parameters are for atoms at rest. Velocities are for the γ ray of 89.4 keV. The coupling is eQVzz, for the excited level's tabulated quadrupole moment Q of +231 mb (Stone, IAEA, INDC(NDS)-0833, 2021). A site's number counts its element's sites in the structure's order.", "The isomer shift is against Ru metal, from the density at the nucleus by a straight line that is fitted to the measured shifts of 11 sites. Four of those are complex ions, which we calculated in salts of our own choice. We haven't compared this nucleus's calculated couplings with measured ones.", "Spin–orbit coupling is left out, which can move the gradients at and beside Ta. In our tests it moved some heavy elements' by next to nothing, and Bi's in Bi₂Se₃ by over half."], "structure": {"cell": {"a": 4.412, "b": 6.256, "c": 13.212}, "sites": [["Ta", "2a", 0, 0, 0], ["Ta", "4i", 0, 0, 0.3406], ["Ta", "4j", 0.5, 0, 0.1651], ["Ru", "4h", 0, 0.251, 0.5], ["Ru", "8l", 0, 0.2489, 0.1691], ["Cu", "2d", 0.5, 0, 0.5]], "relaxed_in": "r²SCAN", "starting_structure": "a calculated one from the Alexandria database"}, "values": {"sites": {"Ru1": {"isomer_shift_mm_per_s": -0.12, "quadrupole_coupling_mm_per_s": 0.29, "Vzz_1e21_V_per_m2": 3.72, "asymmetry": 0.63, "Vzz_axis": "along c"}, "Ru2": {"isomer_shift_mm_per_s": -0.09, "quadrupole_coupling_mm_per_s": -0.17, "Vzz_1e21_V_per_m2": -2.23, "asymmetry": 0.65, "Vzz_axis": "along its bonds to Cu and Ta"}}, "mean_isomer_shift_mm_per_s": -0.1}, "ground_state": {"method": "r²SCAN", "program": "dft", "energy_above_hull_meV_per_atom": 6, "magnetic_order": "none"}, "notes_on_the_results": {"notes": ["By Löwdin's projections, Ru1's d orbitals hold 7.40 electrons, and dxy + dx²−y² − (dxz + dyz)/2 − dz² is +0.07, with z along the axis of Vzz; Ru2's d orbitals hold 7.36 electrons, and dxy + dx²−y² − (dxz + dyz)/2 − dz² is −0.07, with z along the axis of Vzz. These counts move charge from anions to cations, so they compare only between sites with like neighbours, and to about 0.03 electron. A positive imbalance makes Vzz more positive, but uneven p orbitals, which aren't counted, often outweigh it."]}, "run_times": {"this_property": ["r²SCAN single point with electric field gradients (12 atoms, 1,080 k-points): 22 s on 16 vCPUs (AMD EPYC).", "r²SCAN single point with electric field gradients (12 atoms, 480 k-points): 37 s on 4 vCPUs (AMD EPYC).", "r²SCAN single point (12 atoms, 480 k-points): 55 s on 4 vCPUs (AMD EPYC).", "Together these used 12 vCPU-minutes."]}}